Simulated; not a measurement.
{"formula": "CuAlOTe", "space_group": "P4/nmm", "property": "surface energy and work function", "of": {"face": "(1 0 2)", "termination": "CuO, with Te at 0.33 Å beneath it as cut"}, "method": {"name": "r²SCAN on a slab", "program": "dft"}, "notes": ["The cut breaks 4.6 Al–O (1.95 Å), 4.6 Cu–Cu (2.54 Å) and 4.6 Cu–Te (2.62 Å) bonds per nm², besides 9.2 Al–Te (3.39 Å) contacts, for the two new faces together.", "The slab is bare and stoichiometric. A learned potential (PET-OMat) chose its cut and starting positions, from which r²SCAN relaxed it, with its middle held.", "The values leave out spin–orbit coupling.", "The remaining notes are on the crystal's structure and ground state.", "r²SCAN can give a metal moments that are too large, or that the real one lacks, and can choose the wrong order."], "caution": "The crystal's structure or ground state is in some doubt; see the notes after the results.", "values": {"surface_energy_J_per_m2": null, "work_function_eV": null}, "structure": {"origin_choice": 2, "cell": {"a": 3.589, "c": 9.829}, "sites": [["Cu", "2a", 0.75, 0.25, 0], ["Al", "2c", 0.25, 0.25, 0.4222], ["O", "2b", 0.75, 0.25, 0.5], ["Te", "2c", 0.25, 0.25, 0.8064]], "relaxed_in": "r²SCAN", "starting_structure": "a calculated one from the Open Quantum Materials Database", "slab": {"atoms": 32, "thickness_A": 11.6, "surface_cell": {"a": 3.59, "b": 12.17, "gamma": 90.0}}}, "ground_state": {"method": "r²SCAN", "program": "dft", "energy_above_hull_meV_per_atom": 462, "magnetic_order": "ferromagnetic"}, "notes_on_the_results": {"notes": ["The relaxed slab lies lower in energy than the crystal, so it has found another structure. So its figures are unreliable, and none is given as a value.", "The remaining notes are on the crystal's structure and ground state.", "The moments vanish in a run with spin–orbit coupling, so the magnetic order that is given may exist only without it."], "on_the_method": {"known_error": "None applies, since it gives no value."}}, "run_times": {"this_property": ["The learned potential PET-OMat, first guess at the structure, which DFT may not use (8 atoms): 10 s on 4 vCPUs (AMD EPYC).", "The learned potential PET-OMat, screening and relaxations of candidate slabs, 4 runs (at most 96 atoms): from 76 s (1 face) to 12 min (12 faces) on 16 vCPUs (AMD EPYC), summing to 17 min.", "r²SCAN relaxation in a fixed cell, 2 runs (56 atoms, 20 k-points, spin-polarised, cell with vacuum, 9 steps): 11 to 12 s each on one H100 GPU.", "r²SCAN relaxation in a fixed cell, 2 runs (56 atoms, 20 k-points, spin-polarised, cell with vacuum, 9 steps): 4.0 min each on 16 vCPUs (AMD EPYC).", "r²SCAN single point, 2 runs: 5 s (56 atoms, 42 k-points, cell with vacuum) and 7 s (8 atoms, 1,722 k-points, spin-polarised) on one H100 GPU.", "r²SCAN single point, 3 runs: from 47 s (8 atoms, 1,722 k-points) to 2.4 min (8 atoms, 1,722 k-points, spin-polarised) on 16 vCPUs, summing to 5.4 min.", "r²SCAN single point (8 atoms, 1,722 k-points): 2.7 min on 4 vCPUs (Intel Xeon 6975P-C).", "r²SCAN relaxation in a fixed cell (32 atoms, 33 k-points, spin-polarised, cell with vacuum, 12 steps): 1.8 min on 16 vCPUs (AMD EPYC).", "r²SCAN single point, 2 runs (spin-polarised): 49 s (8 atoms, 1,840 k-points) and 2.0 min (32 atoms, 80 k-points, cell with vacuum) on 16 vCPUs.", "Together these used 9.4 vCPU-hours and 35 s of an H100.", "These runs were for 3 cuts of its faces together."]}}